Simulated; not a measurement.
{"fragment": "Ti(HBr)NBr", "formula": "TiHNBr2", "face": "TiN(100)", "about": "Part of a network of reactions for the thermal atomic layer deposition of TiN on itself. The slab was cut from the crystal at rev-vdW-DF2's lattice (a = 4.230 Å), and is 6.4 Å thick, with its lowest 50% of atoms held and N and Ti outermost. In rev-vdW-DF2 it had the lowest surface energy of 6 endings with the film's own formula, of 6 low-index faces that aren't polar, each in its smallest cell. In rev-vdW-DF2's tests of this slab with Cl, CO and an adatom, a finer k-mesh than the energies' moved an energy of adsorption by up to 0.03 eV (1.4%), a wider cell (where the site was the same) by 0.010 eV (0.5%), and more held layers by 0.12 eV (6.2%), where the percentages are of those energies' mean size. Its low work function can bring the program's warning of density in the vacuum, but 7.5 Å more vacuum moved the energies of NH₃, NH₂ and Br by under 0.001 eV (0.1% of their binding). Vibrations are taken on a rigid slab, so by the reduced mass the stretch of a bond to one of its N, other than H's, can be a quarter or more too low.", "method": "Plane-wave PAW DFT. rev-vdW-DF2 made the structures and vibrations, from starts that learned potentials proposed, and r²SCAN+rVV10, optB88-vdW and RPBE are single points on those structures. optB88-vdW is close kin to rev-vdW-DF2, so their agreement shows little, and RPBE has no dispersion, so it binds large fragments too weakly. A star marks what is adsorbed. Each fragment is alone in its cell on a clean face, where a film that grows is crowded and rough. Energies are electronic, with no zero-point energy unless they say so. The slab is Ti48N48, with its lowest 48 atoms held, in a cell of 1.07 nm² by 25 Å, with a dipole correction. Its k-mesh is 2×2 shifted for structures and 3×3 for energies, which are extrapolated from a Gaussian smearing of 0.2 eV. Each energy had a search for lower electronic states. rev-vdW-DF2's also tested for a magnet, and the other methods have spin only where it found one. Free molecules and solids were relaxed in rev-vdW-DF2 too, in cells and meshes of their own, and each method has one cutoff for them and the slab. Atoms count as bonded within 1.22 times the sum of their covalent radii plus 0.1 Å, and hollows of different stacking aren't told apart. Wavenumbers are with the slab held still, so by the reduced mass the stretch of a bond to one of its atoms is too low, by up to about half where that atom is much the lighter.", "search": "The learned potential PET-MAD relaxed 112 starts, which were made by docking it at random sites. It then tried 64 changes to the lowest. Another learned potential relaxed 144 more starts. DFT relaxed 5 of the proposed structures.", "known_errors": ["Against 9 binding energies of H, O and small molecules on Ru, Rh and Ir, derived from measurements, the mean absolute error was 0.33 eV (29% of the mean size) in rev-vdW-DF2, 0.49 (43%) in r²SCAN+rVV10, 0.33 (29%) in optB88-vdW and 0.29 (25%) in RPBE. In rev-vdW-DF2, all of them were too strong. RPBE's error is mostly that of NH₃ and two alkanes, which it binds too weakly or not at all. In rev-vdW-DF2, 7 differences between them of over 0.2 eV (0.61 on average) were 25% off, and 100% had the right sign. So rev-vdW-DF2 missed our pass mark (0.2 eV and 25%, with differences under 50% off and 85% right in sign). Trends between faces are barely tested. No measured case had a halogen, a precursor or a large ligand, or was on Mo or a compound.", "In all 26 whole reactions that were checked against tabulated enthalpies (of metal halides, carbonyls and RuO₄), all four methods put the way from the gaseous precursor to the film too far uphill, by a mean 1.6 to 1.9 eV a molecule (47% to 57% of the mean size). Their spread doesn't show this error, and how it's shared among the steps is unknown.", "A random 75 early fragments were searched again, about three times as hard and from another seed. In rev-vdW-DF2 that found a state over 0.1 eV lower (3% of a mean formation energy) in 6 of them, by at most 0.8 eV. The larger ones among them had had about 50 to 65 starts on PET-MAD, where later ones have 112."], "first_starts_that_became_something_else_on_PET-MAD": {"TiNBr2* + H*": 73, "Ti(NH)Br2*": 11, "TiHNBr2*": 2}, "formation_energy_eV": {"reaction": "Ti(solid) + 2 HBr(g) + NH3(g) → Ti(HBr)NBr* + 2 H2(g)", "rev-vdW-DF2": -2.4, "r²SCAN+rVV10": -2.68, "optB88-vdW": -2.75, "RPBE": -1.24, "range": "1.51 eV, 67% of their mean size (0.35 eV without RPBE)", "signs": "agree"}, "in_rev-vdW-DF2": {"bonded": "Ti to 1 N and 4 Ti; Br to 1 Ti; N to 1 Ti", "bonds_to_the_slab_Å": {"Ti1–N(s)": [2.0], "Ti1–Ti(s)": [2.75, 3.07, 3.11, 3.29], "Br4–Ti(s)": [2.82], "N5–Ti(s)": [1.89]}, "own_bonds_Å": {"Ti1–Br2": 2.6, "Br2–H3": 1.54, "Ti1–Br4": 2.5, "Ti1–N5": 1.72}, "bader_charge_e": -0.49, "bader_charges_e": {"Ti1": 1.56, "Br2": -0.28, "H3": 0.04, "Br4": -0.65, "N5": -1.16}, "work_function_eV": {"clean": 3.17, "with_it": 3.75}, "d_band_centre_of_the_bonded_atoms_when_clean_eV": 0.79, "largest_move_of_a_slab_atom_Å": 0.32, "wavenumbers_cm-1": "24 40 45 69 91 124 188 227 234 299 308 444 555 832 1577", "poses_and_their_eV_above_it_on_the_structures_mesh": [["Ti to 1 N and 4 Ti; Br to 1 Ti; N to 1 Ti", 0.0], ["Ti to 1 N and 4 Ti; Br to 1 Ti; N to 1 Ti", 0.09]], "structure_Å": "Ti1 0.00 0.00 2.08; Br2 -1.33 1.91 3.23; H3 -1.15 1.91 4.76; Br4 -0.09 -2.41 2.74; N5 1.67 0.40 2.03; Ti(s) -0.66 2.06 -0.10; Ti(s) 1.94 0.36 0.16; Ti(s) -2.37 -0.50 -0.14; Ti(s) 0.19 -2.25 -0.07; N(s) -0.23 -0.09 0.09"}, "run_times": ["a search for a fragment's poses with the learned potential PET-MAD (101 atoms): 455 s on 16 vCPUs (Intel Xeon).", "relaxations with a learned potential, and not DFT (101 atoms): 22 s on one shared H100.", "rev-vdW-DF2 relaxation of a slab, 6 runs (96 to 101 atoms): 72 to 459 s each on 16 vCPUs (AMD EPYC, Intel Xeon).", "rev-vdW-DF2 single point on a slab, with a search for lower electronic states, 3 runs (96 to 101 atoms): 53 to 604 s each on 16 vCPUs (AMD EPYC, Intel Xeon).", "r²SCAN+rVV10 single point on a slab, with a search for lower electronic states, 2 runs (96 to 101 atoms): 141 to 340 s each on 16 vCPUs (AMD EPYC, Intel Xeon).", "optB88-vdW single point on a slab, with a search for lower electronic states, 2 runs (96 to 101 atoms): 53 to 197 s each on 16 vCPUs (AMD EPYC, Intel Xeon).", "RPBE single point on a slab, with a search for lower electronic states, 2 runs (96 to 101 atoms): 66 to 125 s each on 16 vCPUs (Intel Xeon).", "rev-vdW-DF2 force constants of an adsorbate by finite differences in the DFT code (101 atoms): 565 s on 16 vCPUs (Intel Xeon)."]}